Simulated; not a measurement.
{"formula": "TiNb5Mo6", "space_group": "Immm", "property": "electric field gradients and quadrupole couplings", "method": {"name": "r²SCAN", "program": "dft", "known_error": "In our tests on 74 crystals, 83 quadrupole couplings of various elements lay typically 10% from the measured ones, and within 25% four times in five, though small ones can be far off."}, "caution": "Some of these results are doubtful; see the notes after them.", "structure": {"cell": {"a": 4.536, "b": 6.42, "c": 13.607}, "sites": [["Ti", "2a", 0, 0, 0], ["Nb", "2d", 0.5, 0, 0.5], ["Nb", "4i", 0, 0, 0.3332], ["Nb", "4j", 0.5, 0, 0.1647], ["Mo", "4h", 0, 0.2494, 0.5], ["Mo", "8l", 0, 0.2504, 0.1668]], "relaxed_in": "r²SCAN", "starting_structure": "a calculated one from the Alexandria database"}, "values": {"sites": null}, "ground_state": {"method": "r²SCAN", "program": "dft", "energy_above_hull_meV_per_atom": 17, "magnetic_order": "none"}, "notes_on_the_results": {"notes": ["The gradients are for atoms at rest. Vzz is the tensor's principal value of largest size, in 10²¹ V/m², and η its asymmetry. C_Q is the size of eQVzz/h, for ⁹³Nb, which has spin 9/2 and Q = −320 mb (Stone, IAEA, INDC(NDS)-0833, 2021). A site's number counts its element's sites in the structure's order. None is given as a value, since a gradient at Nb didn't settle.", "At Nb1, Vzz = −0.73 along a and η = 0.92, so ⁹³Nb has C_Q = 5.65 MHz and its highest NQR line at 0.874 MHz. A coarser mesh of k-points changes it by 20%.", "The gradient at Nb2 didn't settle, since its Vzz of about −0.20 changes by 0.18 on a coarser mesh of k-points.", "The gradient at Nb3 didn't settle, since its Vzz of about −0.36 changes by 0.14 on a coarser mesh of k-points.", "By Löwdin's projections, Nb1's d orbitals hold 4.30 electrons, and dxy + dx²−y² − (dxz + dyz)/2 − dz² is −0.02, with z along the axis of Vzz. These counts move charge from anions to cations, so they compare only between sites with like neighbours, and to about 0.03 electron. A positive imbalance makes Vzz more positive, but uneven p orbitals, which aren't counted, often outweigh it.", "Vzz at other sites: Ti +0.15, Mo1 −0.73, Mo2 +0.30. Vzz at Ti and Mo is unsure, since it changes much with the k-points.", "At another element's site that isn't called unsure, a coarser mesh of k-points may change the gradient by up to a quarter, or by 0.04 × 10²¹ V/m² where it is small."]}, "run_times": {"this_property": ["r²SCAN single point with electric field gradients, 2 runs (12 atoms): 11 s (480 k-points) and 17 s (960 k-points) on 16 vCPUs (AMD EPYC).", "r²SCAN single point (12 atoms, 480 k-points): 16 s on 16 vCPUs (AMD EPYC).", "Together these used 12 vCPU-minutes."]}}